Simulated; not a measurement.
{"title": "H* + H* → H₂(g), at facing atoms of two dimer rows (Si–H and Ge–H) on H-covered Si(001)-2×1", "sort": "recombinative desorption", "process": "epitaxy on Si from the vapour, or its doping, pretreatment or contamination", "equation": "H* + H* → H₂(g)", "surface": "H-covered Si(001)-2×1: rows of dimers, eight to a cell. Each dangling bond bears H. The site is facing atoms of two dimer rows (Si and Ge), which each bear H. In the equation, * marks a group on the surface.", "series": [{"series": "recombinative desorption, as the site changes (reaction: H* + H* → H₂(g); crystal: Si; face: (001)-2×1; cover of the other sites: H; site's atoms: Si and Ge)", "what_changes": "the site", "here": "at facing atoms of two dimer rows (Si–H and Ge–H)"}, {"series": "recombinative desorption, as the site's atoms change (reaction: H* + H* → H₂(g); crystal: Si; face: (001)-2×1; cover of the other sites: H; site: facing atoms of two dimer rows)", "what_changes": "the site's atoms", "here": "at facing atoms of two dimer rows (Si–H and Ge–H)"}, {"series": "recombinative desorption, as the cover of the other sites changes (reaction: H* + H* → H₂(g); crystal: Si; face: (001)-2×1; at facing atoms of two dimer rows (Si–H and Ge–H))", "what_changes": "the cover of the other sites", "here": "H"}, {"series": "recombinative desorption, as the reaction changes (crystal: Si; face: (001)-2×1; cover of the other sites: H; site: facing atoms of two dimer rows; site's atoms: Si and Ge)", "what_changes": "the reaction", "here": "H* + H* → H₂(g), at facing atoms of two dimer rows (Si–H and Ge–H)"}], "method": {"slab": "The slab has 7 atomic layers, and was built at the bulk's r²SCAN+rVV10 lattice constants. Its lowest two layers are held, as is the underside's ending of H. The top's reconstruction and cover were chosen, and weren't tested against others. For this record DFT relaxed all but the 64 held atoms of the slab's 160 (GeSi₁₁₁H₄₈), in a periodic cell of 15.37 by 15.37 Å at 90° (2.36 nm²) that is 22.5 Å high.", "dft": "Plane-wave PAW DFT in our DFT code, with a cutoff of 510 eV (around which the plane waves fade out), the single k-point (0.25, 0.25), Gaussian smearing of 0.02 eV and a dipole correction. Each gas is one molecule in a box, at the same cutoff. Structures were converged on r²SCAN+rVV10's own forces, to 0.03 eV/Å unless a doubt says otherwise, by our optimiser, in which a learned potential only chooses the next point. Each energy is then a single point with a search for lower electronic states, magnetic ones included. The values in HSE06-D3(BJ), rev-vdW-DF2 and RPBE are such single points on r²SCAN+rVV10's structures, and not those methods' own minima or saddles. RPBE has no dispersion term, so can put a state that dispersion binds, as it does a large adsorbed molecule, far too high.", "search": "Paths were searched with the potential PET-MAD (PET-MAD-S 1.6, learned from r²SCAN without spin), with D3(BJ) added. From 1 choice of reacting atoms it relaxed 95 poses with the bonds half made, tried to climb from 1 of them to saddles, and drove the bonds from 10 other starts, and found 11 paths, repeats included. One of the lowest paths was then tried in DFT. Each saddle has a negative curvature in DFT, and was followed down on both sides. A lower path, or another reaction altogether, may exist.", "clusters": "A value “on a cluster” is the slab's in HSE06-D3(BJ), plus the named method's less HSE06-D3(BJ)'s on H20GeSi10, which is cut from each structure around the reacting atoms, with H on its 16 cut bonds. A gas is its own cluster. Those runs are our DFT code's, all-electron and scalar-relativistic, with the functionals in x2c-TZVPPall with added diffuse functions, and with no counterpoise correction. CCSD(T) is on restricted Hartree–Fock orbitals, with a frozen core and frozen natural orbitals, in x2c-TZVPPall, and MP2 adds the step to x2c-QZVPPall with diffuse functions, without extrapolating. Whatever the cluster leaves out, such as most of a molecule's binding by dispersion, stays the hybrid's. As a test of the cut, the change from r²SCAN+rVV10 to HSE06-D3(BJ) in the barrier differs by 0.04 eV between cluster and slab, or 2% of that value.", "zero_point_terms": "They are harmonic, from the vibrations of 12 atoms at and around the reacting bonds, with all the others held. Each is for r²SCAN+rVV10's own states, and needn't suit a method whose value is between others.", "warnings": "The optimiser's points go through the program's interface for dynamics, which can warn of a trajectory's energy whenever the search jumps to an unrelated structure. A real change of electronic state at a given structure shows against its single point, and is then listed as a doubt."}, "known_errors": ["This sort of step missed our check against measurements. Against 6 measured barriers to the desorption of H₂ from Si, Ge and diamond, and of HCl and HBr from Ge, with zero-point terms added and the lowest of our mechanisms for each, r²SCAN+rVV10 was off by 0.33 eV on average (15% of their mean size), and too high in 4. On the same structures the error was 0.34 eV (15%) in HSE06-D3(BJ), 0.43 eV (19%) in rev-vdW-DF2, 0.49 eV (21%) in RPBE. Of 8 differences over 0.3 eV between those cases, r²SCAN+rVV10 had the right sign in 8, and was off by 0.63 eV (39%) on average. Most of the references rest on desorption peaks with an assumed prefactor, and are uncertain by about 15%. The largest misses, on diamond, are each for one mechanism. ", "In 94 random steps of this kind, a second search with two to four times the tries found a path more than 0.1 eV lower, or one with no barrier, in 6, where barriers averaged 1.0 eV. Six slower ones hadn't ended, and neither search can find a mechanism that wasn't among its routes.", "On our structures, mostly of non-metals, VASP's single points repeated 133 of r²SCAN+rVV10's barriers to 0.008 eV on average (1% of their mean size), and 159 reaction energies to 0.012 eV (1%). A finer k-mesh moved such values by under 0.01 eV on average (under 1%), and by 0.17 eV at most.", "Energies are electronic ones, extrapolated to no smearing, with no zero-point, thermal or entropy terms and no spin–orbit coupling. They hold for this slab and coverage, and the slab's size wasn't varied for this case."], "doubts": ["Some of these results are doubtful; see the notes after them."], "reacting_bonds": {"site_and_mechanism": "the two groups join and leave", "bonds_to_form": ["H159–H160"], "bonds_to_break": ["Si11–H159", "Ge10–H160"]}, "outcome": "One saddle was found on the path.", "values": [{"quantity": "barrier", "definition": "The energy of the saddle less that of the surface before the step.", "eV": {"r²SCAN+rVV10": 2.34, "CCSD(T) on a cluster": 2.68, "HSE06-D3(BJ)": 2.36, "rev-vdW-DF2": 2.03, "RPBE": 2.11, "ωB97M-V on a cluster": 2.98}, "agreement": "The slab's 3 methods with dispersion span 0.33 eV, or 14% of r²SCAN+rVV10's value.", "zero_point_term_to_add_eV": {"r²SCAN+rVV10": -0.14}}, {"quantity": "reverse barrier", "definition": "The energy of the saddle less that of the path's end.", "eV": {"r²SCAN+rVV10": 0.31, "CCSD(T) on a cluster": null, "HSE06-D3(BJ)": 0.34, "rev-vdW-DF2": 0.13, "RPBE": 0.26, "ωB97M-V on a cluster": null}, "agreement": "The slab's 3 methods with dispersion span 0.21 eV, or 68% of r²SCAN+rVV10's value.", "zero_point_term_to_add_eV": {"r²SCAN+rVV10": -0.03}}, {"quantity": "reaction energy", "definition": "The energy of the products apart less that of the surface before the step. It's negative where the step releases energy. The surface after is the lowest of 3 relaxed forms.", "eV": {"r²SCAN+rVV10": 2.06, "CCSD(T) on a cluster": null, "HSE06-D3(BJ)": 2.09, "rev-vdW-DF2": 1.97, "RPBE": 1.81, "ωB97M-V on a cluster": null}, "agreement": "The slab's 3 methods with dispersion agree on the sign, and span 0.12 eV, or 6% of r²SCAN+rVV10's value. RPBE, without dispersion, has the same sign as r²SCAN+rVV10.", "zero_point_term_to_add_eV": {"r²SCAN+rVV10": -0.15}}, {"quantity": "reaction energy before anything leaves", "definition": "The energy of the path's end less that of the surface before the step.", "eV": {"r²SCAN+rVV10": 2.02, "CCSD(T) on a cluster": null, "HSE06-D3(BJ)": 2.02, "rev-vdW-DF2": 1.91, "RPBE": 1.84, "ωB97M-V on a cluster": null}, "agreement": "The slab's 3 methods with dispersion agree on the sign, and span 0.11 eV, or 5% of r²SCAN+rVV10's value. RPBE, without dispersion, has the same sign as r²SCAN+rVV10.", "zero_point_term_to_add_eV": {"r²SCAN+rVV10": -0.11}}, {"quantity": "desorption energy of what leaves", "definition": "The energy of the products apart less that of the path's end. It includes the surface's relaxation afterwards, and no barrier to it was searched for.", "eV": {"r²SCAN+rVV10": 0.03, "CCSD(T) on a cluster": null, "HSE06-D3(BJ)": 0.07, "rev-vdW-DF2": 0.06, "RPBE": -0.04, "ωB97M-V on a cluster": null}, "agreement": "The slab's 3 methods with dispersion agree on the sign, and span 0.04 eV.", "zero_point_term_to_add_eV": {"r²SCAN+rVV10": -0.04}}], "rate_constants": {"about": "log₁₀ of rates in s⁻¹ over one saddle at one site, by harmonic transition-state theory. Each takes its method's energies, and r²SCAN+rVV10's quantum vibrations of the atoms that the zero-point terms cover, with those under 50 cm⁻¹ raised to that. The spread is that of the methods with dispersion. It isn't the whole error, since tunnelling, other paths, anharmonic motion and the other atoms' entropy are left out. None is given where a barrier is too low for the theory, or from a molecule that the method binds by under 3kT. They haven't been checked against measurements, and aren't rates of growth or etching.", "tables": [{"of": "From the surface before the step over the saddle.", "rates": [{"celsius": 400, "log10_per_second": {"r²SCAN+rVV10": -3.5, "CCSD(T) on a cluster": -6.1, "HSE06-D3(BJ)": -3.7, "rev-vdW-DF2": -1.2, "RPBE": -1.8, "ωB97M-V on a cluster": -8.3}, "spread_in_decades": 7.1}, {"celsius": 600, "log10_per_second": {"r²SCAN+rVV10": 0.4, "CCSD(T) on a cluster": -1.6, "HSE06-D3(BJ)": 0.2, "rev-vdW-DF2": 2.1, "RPBE": 1.7, "ωB97M-V on a cluster": -3.4}, "spread_in_decades": 5.5}, {"celsius": 800, "log10_per_second": {"r²SCAN+rVV10": 2.8, "CCSD(T) on a cluster": 1.2, "HSE06-D3(BJ)": 2.7, "rev-vdW-DF2": 4.2, "RPBE": 3.8, "ωB97M-V on a cluster": -0.3}, "spread_in_decades": 4.5}, {"celsius": 1000, "log10_per_second": {"r²SCAN+rVV10": 4.4, "CCSD(T) on a cluster": 3.1, "HSE06-D3(BJ)": 4.4, "rev-vdW-DF2": 5.6, "RPBE": 5.4, "ωB97M-V on a cluster": 1.9}, "spread_in_decades": 3.7}]}]}, "notes": ["CCSD(T) on a cluster gave no energy for the path's end and the surface after the step. A closed shell or a doublet on the cluster can't stand for the slab's spin.", "ωB97M-V on a cluster gave no energy for the path's end and the surface after the step. A closed shell or a doublet on the cluster can't stand for the slab's spin."], "states": {"about": "All of these are r²SCAN+rVV10's, unless a key names another method. An atom's number is its place in the cell, and a bonded neighbour is any atom within about 1.3 times the sum of the covalent radii, which at a saddle can be a mere contact. Energies count from the surface before the step, with any arriving gas far away. An imaginary wavenumber is from DFT's curvature along a direction that the optimiser's model gave, so its size is a lower limit. Stiff vibrations are the harmonic ones above 1300 cm⁻¹, of the atoms around the reacting bonds alone. Bader's charges are left out where their basins were doubtful, and on a slab with covalent bonds between like atoms, where their signs can mislead. Löwdin's are on another scale, and are too positive by the electrons that their orbitals miss, as their mean shows. Atoms' moments are Hirshfeld's. A slab's gap and edges are those of the whole thin slab at its k-points, surface states and underside included, so they aren't the material's own. Those points omit Γ, so they can overstate even the slab's gap, and serve only to compare states. Where a molecule has no bound empty level, its LUMO is a state of its box. The dipole is the whole cell's, and is positive where its positive end is on top.", "in_order": [{"state": "the surface before the step", "is": "a minimum", "energy_eV": 0.0, "lengths_Å": {"H159–H160": 4.19, "Si11–H159": 1.49, "Ge10–H160": 1.54}, "stiff_vibrations_per_cm": [2064, 2155, 2159, 2161], "bonded_neighbours_Å": {"Ge10": "H160 1.54, Si26 2.39, Si22 2.39, Si9 2.45", "Si11": "H159 1.49, Si27 2.36, Si23 2.36, Si12 2.41", "H159": "Si11 1.49", "H160": "Ge10 1.54"}, "loewdin_charges_e": {"Ge10": 0.03, "Si11": 0.15, "H159": -0.04, "H160": -0.01, "mean of all atoms": 0.04}, "gap_eV": {"r²SCAN+rVV10": 1.98, "HSE06-D3(BJ)": 2.44}, "band_edges_from_the_vacuum_eV": {"r²SCAN+rVV10": {"highest_filled": -5.37, "lowest_empty": -3.39}, "HSE06-D3(BJ)": {"highest_filled": -5.62, "lowest_empty": -3.18}}, "dipole_e_Å": 0.21}, {"state": "the path's start", "is": "a minimum", "energy_eV": 0.0, "lengths_Å": {"H159–H160": 4.15, "Si11–H159": 1.49, "Ge10–H160": 1.54}}, {"state": "the saddle", "is": "a saddle", "energy_eV": 2.34, "lengths_Å": {"H159–H160": 0.97, "Si11–H159": 1.97, "Ge10–H160": 2.05}, "angles_deg": {"Si11–H159–H160": 155, "Ge10–H160–H159": 155}, "imaginary_wavenumber_per_cm": 265, "stiff_vibrations_per_cm": [2157, 2159], "bonded_neighbours_Å": {"Ge10": "Si26 2.38, Si22 2.38, Si9 2.58", "Si11": "Si23 2.33, Si27 2.33, Si12 2.51", "H159": "H160 0.97", "H160": "H159 0.97"}, "loewdin_charges_e": {"Ge10": -0.04, "Si11": 0.07, "H159": -0.01, "H160": 0.01, "mean of all atoms": 0.04}, "gap_eV": {"r²SCAN+rVV10": 1.11, "HSE06-D3(BJ)": 1.4}, "dipole_e_Å": 0.2}, {"state": "the path's end", "is": "a minimum", "energy_eV": 2.02, "lengths_Å": {"H159–H160": 0.75, "Si11–H159": 3.04, "Ge10–H160": 3.05}, "stiff_vibrations_per_cm": [2158, 2161, 4300], "bonded_neighbours_Å": {"Ge10": "Si26 2.39, Si22 2.39, Si9 2.45", "Si11": "Si23 2.34, Si27 2.34, Si12 2.40", "H159": "H160 0.75", "H160": "H159 0.75"}, "loewdin_charges_e": {"Ge10": -0.05, "Si11": 0.03, "H159": 0.03, "H160": 0.03, "mean of all atoms": 0.04}, "moments_muB": {"cell": 0.0, "Si11": 0.57, "Ge10": -0.53}, "gap_eV": {"r²SCAN+rVV10": 1.03, "HSE06-D3(BJ)": 1.38}, "dipole_e_Å": 0.19}, {"state": "the surface after the step", "is": "a minimum", "stiff_vibrations_per_cm": [2158, 2161], "bonded_neighbours_Å": {"Ge10": "Si22 2.39, Si26 2.39, Si9 2.45", "Si11": "Si27 2.34, Si23 2.34, Si12 2.40"}, "loewdin_charges_e": {"Ge10": -0.05, "Si11": 0.03, "mean of all atoms": 0.04}, "moments_muB": {"cell": 0.0, "Si11": 0.6, "Ge10": -0.56}, "gap_eV": {"r²SCAN+rVV10": 1.03, "HSE06-D3(BJ)": 1.39}, "band_edges_from_the_vacuum_eV": {"r²SCAN+rVV10": {"highest_filled": -5.11, "lowest_empty": -4.08}, "HSE06-D3(BJ)": {"highest_filled": -5.28, "lowest_empty": -3.89}}, "dipole_e_Å": 0.19}, {"state": "the leaving gas", "is": "a molecule of H₂", "lengths_Å": {"H159–H160": 0.74}, "stiff_vibrations_per_cm": [4435], "bonded_neighbours_Å": {"H159": "H160 0.74", "H160": "H159 0.74"}, "loewdin_charges_e": {"H159": 0.04, "H160": 0.04, "mean of all atoms": 0.04}, "homo_lumo_gap_eV": {"r²SCAN+rVV10": 10.91, "HSE06-D3(BJ)": 11.49}}]}, "structures": {"about": "Positions in Å of the reacting groups and the atoms that hold them, with the vacuum along +z. The slab is periodic in its plane, so two bonded atoms may be printed a cell apart. The minima and saddles are r²SCAN+rVV10's.", "the path's start": "Si9 0.69 7.69 15.00; Ge10 3.13 7.69 15.03; Si11 8.40 7.69 14.99; Si12 10.81 7.69 14.99; Si22 3.74 5.75 13.76; Si23 7.80 5.77 13.77; Si26 3.74 9.63 13.76; Si27 7.80 9.61 13.77; H159 7.85 7.69 16.38; H160 3.71 7.69 16.45", "the saddle": "Si9 0.90 7.69 15.09; Ge10 3.48 7.69 15.01; Si11 8.09 7.69 14.94; Si12 10.60 7.69 15.07; Si22 3.78 5.72 13.70; Si23 7.75 5.74 13.70; Si26 3.78 9.65 13.70; Si27 7.75 9.64 13.70; H159 6.33 7.69 15.81; H160 5.36 7.69 15.83", "the path's end": "Si9 0.65 7.69 14.99; Ge10 3.10 7.69 15.00; Si11 8.44 7.69 14.93; Si12 10.83 7.69 14.98; Si22 3.75 5.74 13.77; Si23 7.79 5.76 13.77; Si26 3.75 9.64 13.77; Si27 7.79 9.62 13.77; H159 6.17 7.73 16.95; H160 5.42 7.74 16.99"}, "notes_on_the_results": {"doubts": ["A lower electronic state turned up at the path's end, and was relaxed there. The path itself was followed in a higher one."]}, "run_times": ["relaxations with the learned potential PET-MAD and D3(BJ) (160 atoms): 40 s on 8 vCPUs (AMD EPYC).", "search for the step's paths with the learned potential PET-MAD and D3(BJ) (160 atoms): 817 s on 16 vCPUs (AMD EPYC).", "r²SCAN+rVV10 relaxation in our DFT code, with the learned potential PET-MAD choosing the steps, 5 runs (158 to 160 atoms): 68 to 385 s each on 16 vCPUs (AMD EPYC).", "r²SCAN+rVV10 single point in our DFT code, with a search for lower electronic states, 9 runs (158 to 160 atoms): 82 to 364 s each on 16 vCPUs (AMD EPYC, Intel Xeon).", "r²SCAN+rVV10 search for saddles and their ends in our DFT code, with the learned potential PET-MAD choosing the steps (160 atoms): 513 s on 16 vCPUs (AMD EPYC).", "r²SCAN+rVV10 relaxation of a molecule in our DFT code, with the learned potential PET-MAD choosing the steps (2 atoms): 25 s on 8 vCPUs (Intel Xeon).", "r²SCAN+rVV10 single point of a molecule in our DFT code, with a search for lower electronic states (2 atoms): 33 s on 8 vCPUs (Intel Xeon).", "rev-vdW-DF2 single point of a molecule in our DFT code, with a search for lower electronic states (2 atoms): 16 s on 8 vCPUs (AMD EPYC).", "RPBE single point of a molecule in our DFT code, with a search for lower electronic states (2 atoms): 10 s on 8 vCPUs (AMD EPYC).", "HSE06-D3(BJ) single point of a molecule in our DFT code, with a search for lower electronic states (2 atoms): 16 s on 8 vCPUs (AMD EPYC).", "rev-vdW-DF2 single point in our DFT code, with a search for lower electronic states (160 atoms): 95 s on 16 vCPUs (AMD EPYC).", "RPBE single point in our DFT code, with a search for lower electronic states (160 atoms): 72 s on 16 vCPUs (AMD EPYC).", "HSE06-D3(BJ) single point in our DFT code, with a search for lower electronic states (160 atoms): 24 s on one H200.", "rev-vdW-DF2 single points on 3 structures in our DFT code, with a search for lower electronic states (160 atoms): 416 s on 16 vCPUs (AMD EPYC).", "RPBE single points on 3 structures in our DFT code, with a search for lower electronic states (160 atoms): 445 s on 16 vCPUs (AMD EPYC).", "HSE06-D3(BJ) single points on 3 structures in our DFT code, with a search for lower electronic states (160 atoms): 66 s on one H200.", "r²SCAN+rVV10 force constants by finite differences in our DFT code, 4 runs (158 to 160 atoms): 947 to 3,401 s each on 16 vCPUs (AMD EPYC, Intel Xeon).", "r²SCAN+rVV10 force constants by finite differences in our DFT code (2 atoms): 36 s on 8 vCPUs (AMD EPYC).", "single points of a molecule or a capped cluster in HSE06-D3(BJ), ωB97M-V, r²SCAN+rVV10, in a triple-zeta basis, in our DFT code, 3 runs (2 to 31 atoms): 10 to 83 s each on 8 vCPUs (AMD EPYC, Intel Xeon).", "CCSD(T) of a molecule or a capped cluster in a triple-zeta basis, with MP2 in a quadruple-zeta one, in our DFT code, 2 runs (31 atoms): 592 to 622 s each on 32 vCPUs (AMD EPYC, Intel Xeon).", "CCSD(T) of a molecule or a capped cluster in a triple-zeta basis, with MP2 in a quadruple-zeta one, in our DFT code (2 atoms): 7 s on 8 vCPUs (AMD EPYC)."]}